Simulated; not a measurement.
{"formula": "LaPtAl", "space_group": "Pnma", "property": "phonon spectrum", "method": {"name": "harmonic phonons by finite displacements in r²SCAN", "program": "The DFT code for the forces and phonopy 4.13 for the interpolation, with our own scripts for the force constants and sums", "known_error": "In our tests on crystals that r²SCAN makes metals without moments, the entropy at 298 K was typically 2% from the measured one and at worst 13% too low (13 crystals), the highest optical frequency at Γ, without any longitudinal shift, typically 4% and at worst 14% (14), and the zone's boundary wasn't tested."}, "notes": ["The force constants are from frozen waves at 9 distinct wavevectors, on a superlattice that is at least 17 Å across.", "The electrons are smeared by 0.15 eV, which weakens any anomaly that comes from the Fermi surface.", "The sums over the modes are given whether or not the crystal survives to each temperature, and leave out anharmonicity, thermal expansion and the electrons' part.", "The k-points can move a metal's low modes far: in our tests a denser mesh raised one by half in one metal, and made a large imaginary one real in another.", "An instability that the Fermi surface causes between the calculated wavevectors could be missed, as could a weak one to a uniform strain.", "The Debye temperature is that of a Debye spectrum with the same mean frequency, and can lie far from the usual one, which rests on the sound waves.", "The dispersion's lines are in the reciprocal axes of the conventional cell, and run from Γ up to the wave that doubles the primitive cell. A point with * is interpolated, which is least sure for the lowest branches, and can make a real mode imaginary.", "Wavevectors q are in the reciprocal axes of the conventional cell.", "The values leave out spin–orbit coupling."], "values": {"has_imaginary_modes": false, "highest_frequency_cm-1": 271, "optical_frequencies_at_gamma_cm-1": [45, 68, 68, 69, 73, 74, 78, 83, 84, 86, 87, 91, 98, 102, 103, 110, 116, 121, 123, 128, 131, 211, 212, 222, 237, 243, 244, 251, 256, 260, 264, 266, 268], "frequencies_at_zone_boundary_cm-1": {"q = (1/2, 0, 0)": [36, 36, 38, 38, 67, 67, 73, 73, 78, 78, 87, 87, 91, 91, 97, 97, 104, 104, 108, 108, 115, 115, 131, 131, 210, 210, 229, 229, 241, 241, 254, 254, 260, 260, 268, 268], "q = (0, 0, 1/2)": [36, 36, 45, 45, 65, 65, 67, 67, 73, 73, 80, 80, 93, 93, 96, 96, 111, 111, 113, 113, 118, 118, 124, 124, 211, 211, 230, 230, 244, 244, 257, 257, 258, 258, 270, 270], "q = (0, 1/2, 1/2)": [45, 45, 63, 63, 71, 71, 72, 72, 83, 83, 91, 91, 94, 94, 95, 95, 97, 97, 104, 104, 122, 122, 131, 131, 220, 220, 225, 225, 254, 254, 258, 258, 265, 265, 267, 267], "q = (1/2, 0, 1/2)": [46, 46, 54, 54, 58, 58, 59, 59, 76, 76, 85, 85, 91, 91, 104, 104, 104, 104, 109, 109, 121, 121, 126, 126, 212, 212, 228, 228, 242, 242, 257, 257, 264, 264, 264, 264], "q = (0, 1/2, 0)": [58, 58, 62, 62, 67, 67, 68, 68, 82, 82, 88, 88, 90, 90, 92, 92, 110, 110, 114, 114, 118, 118, 120, 120, 219, 219, 224, 224, 251, 251, 260, 260, 266, 266, 267, 267], "q = (1/2, 1/2, 1/2)": [61, 61, 61, 61, 73, 73, 73, 73, 83, 83, 83, 83, 90, 90, 90, 90, 107, 107, 107, 107, 123, 123, 123, 123, 223, 223, 223, 223, 254, 254, 254, 254, 266, 266, 266, 266], "q = (1/2, 1/2, 0)": [63, 63, 63, 63, 74, 74, 74, 74, 86, 86, 86, 86, 89, 89, 89, 89, 103, 103, 103, 103, 121, 121, 121, 121, 222, 222, 222, 222, 252, 252, 252, 252, 268, 268, 268, 268]}, "dispersion_cm-1": {"(ζ, 0, 0)": {"ζ = 0": [0, 0, 0, 45, 68, 68, 69, 73, 74, 78, 83, 84, 86, 87, 91, 98, 102, 103, 110, 116, 121, 123, 128, 131, 211, 212, 222, 237, 243, 244, 251, 256, 260, 264, 266, 268], "ζ = 1/4*": [18, 19, 43, 45, 58, 69, 70, 74, 76, 82, 83, 84, 88, 89, 94, 95, 103, 103, 111, 113, 117, 120, 130, 131, 210, 211, 224, 235, 242, 242, 252, 258, 259, 260, 265, 270], "ζ = 1/2": [36, 36, 38, 38, 67, 67, 73, 73, 78, 78, 87, 87, 91, 91, 97, 97, 104, 104, 108, 108, 115, 115, 131, 131, 210, 210, 229, 229, 241, 241, 254, 254, 260, 260, 268, 268]}, "(0, ζ, 0)": {"ζ = 0": [0, 0, 0, 45, 68, 68, 69, 73, 74, 78, 83, 84, 86, 87, 91, 98, 102, 103, 110, 116, 121, 123, 128, 131, 211, 212, 222, 237, 243, 244, 251, 256, 260, 264, 266, 268], "ζ = 1/4*": [34, 39, 54, 61, 67, 68, 73, 75, 76, 77, 83, 84, 86, 93, 94, 96, 103, 106, 112, 113, 116, 120, 121, 122, 214, 220, 221, 229, 248, 249, 255, 256, 262, 265, 267, 269], "ζ = 1/2": [58, 58, 62, 62, 67, 67, 68, 68, 82, 82, 88, 88, 90, 90, 92, 92, 110, 110, 114, 114, 118, 118, 120, 120, 219, 219, 224, 224, 251, 251, 260, 260, 266, 266, 267, 267]}, "(0, 0, ζ)": {"ζ = 0": [0, 0, 0, 45, 68, 68, 69, 73, 74, 78, 83, 84, 86, 87, 91, 98, 102, 103, 110, 116, 121, 123, 128, 131, 211, 212, 222, 237, 243, 244, 251, 256, 260, 264, 266, 268], "ζ = 1/4*": [18, 24, 35, 48, 61, 61, 70, 74, 74, 80, 80, 83, 85, 89, 96, 99, 105, 107, 108, 115, 120, 121, 127, 128, 211, 211, 225, 235, 243, 244, 254, 256, 259, 262, 266, 271], "ζ = 1/2": [36, 36, 45, 45, 65, 65, 67, 67, 73, 73, 80, 80, 93, 93, 96, 96, 111, 111, 113, 113, 118, 118, 124, 124, 211, 211, 230, 230, 244, 244, 257, 257, 258, 258, 270, 270]}}, "density_of_states": {"bin_width_cm-1": 20, "percent_of_modes": [0, 2, 7, 16, 20, 15, 7, 0, 0, 0, 4, 7, 12, 10]}, "mean_frequency_cm-1": 140, "mean_frequency_by_element_cm-1": {"La": 103, "Pt": 82, "Al": 235}, "debye_temperature_of_the_mean_frequency_K": 269, "widest_gap_cm-1": 79, "branch_groups": [{"branches": 24, "range_cm-1": [0, 131], "kinetic_energy_percent": {"Pt": 49, "La": 47}}, {"branches": 12, "range_cm-1": [210, 271], "kinetic_energy_percent": {"Al": 93}}], "zero_point_energy_meV_per_atom": 26.0, "vibrational_free_energy_meV_per_atom": {"50 K": 25, "100 K": 19, "200 K": -5, "298 K": -41, "600 K": -194, "1000 K": -456}, "vibrational_entropy_J_per_K_mol_atoms": {"50 K": 6.1, "100 K": 16.0, "200 K": 30.1, "298 K": 39.4, "600 K": 56.4, "1000 K": 69.0}, "isochoric_heat_capacity_J_per_K_mol_atoms": {"50 K": 10.5, "100 K": 17.7, "200 K": 22.5, "298 K": 23.8, "600 K": 24.6, "1000 K": 24.8}, "isochoric_specific_heat_at_298_K_J_per_g_K": 0.198, "mean_on_site_force_constant_N_per_m": {"La": 101, "Pt": 87, "Al": 91}, "rms_displacement_along_one_axis_at_298_K_Å": {"La": 0.092, "Pt": 0.092, "Al": 0.096}, "rms_displacement_along_one_axis_at_0_K_Å": {"La": 0.037, "Pt": 0.035, "Al": 0.054}, "rms_displacement_by_axis_at_298_K_Å": {"La": {"a": 0.091, "b": 0.09, "c": 0.095}, "Pt": {"a": 0.09, "b": 0.09, "c": 0.096}, "Al": {"a": 0.095, "b": 0.099, "c": 0.095}}}, "structure": {"cell": {"a": 7.303, "b": 4.569, "c": 7.828}, "sites": [["La", "4c", 0.0384, 0.25, 0.1754], ["Pt", "4c", 0.2879, 0.25, 0.8823], ["Al", "4c", 0.1386, 0.25, 0.5661]], "relaxed_in": "r²SCAN", "starting_structure": "a calculated one from the Materials Project"}, "ground_state": {"method": "r²SCAN", "program": "dft", "energy_above_hull_meV_per_atom": 0, "magnetic_order": "none"}, "notes_on_the_results": {"notes": ["The zone's boundary is listed only where a wave doubles the cell. The softest mode there has 63% of its kinetic energy on Pt and 32% on La, and moves the atoms mostly along c. Pt moves furthest."]}, "run_times": {"this_property": ["r²SCAN single point, 69 runs: from 17 s (12 atoms, 432 k-points) to 4.0 min (48 atoms, 108 k-points) on 16 vCPUs (AMD EPYC), summing to 2.2 h.", "phonopy, phonon spectrum and thermal properties from given force constants (12 atoms): 2 s on 4 vCPUs (Intel Xeon).", "phonopy, phonon density of states from given force constants (12 atoms): 1 s on 4 vCPUs (AMD EPYC).", "phonopy, phonon dispersion from given force constants (12 atoms): 2 s on 4 vCPUs (Intel Xeon).", "Together these used 36 vCPU-hours."]}}